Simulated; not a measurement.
{"formula": "TaNb4Ga3", "space_group": "I4/mcm", "property": "relaxed structure and formation energy", "method": {"name": "r²SCAN", "program": "dft", "known_error": "On alloys and other crystals with few anions or none in our tests, it missed measured formation enthalpies by 0.05 eV per atom and volumes by 1.5% on average. Its competing phases and elements may have used any of our builds. Put on one zero, their energies agreed within 0.13 meV per atom in nine of ten, but about one magnetic run in fifty ended in another state."}, "notes": ["A learned potential took the relaxation's first steps, and DFT finished it. No distortion of lower symmetry was looked for, except any that an order of spins or orbitals brings, so the crystal may be unstable against one.", "The values with spin–orbit coupling rest on a further run, with no atom moved. All the others leave it out.", "The hull is built from a list of measured and predicted phases of these elements, in the same method. Most of those were relaxed by a learned potential and then loosely by DFT, which in a few left the potential's cell as it was.", "In our tests the cohesive energies of 22 transition metals missed by 0.4 eV per atom on average, and a compound carries its elements' errors in proportion.", "The states at the Fermi level are averaged over about 0.1 eV.", "A label such as Ga1 counts that element's sites, in the structure's order.", "The formation energy is relative to bcc Ta, bcc Nb and α-Ga.", "Our list of phases has no other structure of this formula, so none was compared."], "structure": {"cell": {"a": 10.273, "c": 5.099}, "sites": [["Ta", "4b", 0, 0.5, 0.25], ["Nb", "16k", 0.0763, 0.2218, 0], ["Ga", "4a", 0, 0, 0.25], ["Ga", "8h", 0.1646, 0.6646, 0]], "relaxed_in": "r²SCAN", "before_relaxation": {"source": "a calculated one from the Alexandria database", "space_group": "I4/mcm", "cell": {"a": 10.323, "c": 5.141}, "sites": [["Ta", "4b", 0, 0.5, 0.25], ["Nb", "16k", 0.0761, 0.2226, 0], ["Ga", "4a", 0, 0, 0.25], ["Ga", "8h", 0.1651, 0.6651, 0]]}}, "values": {"formation_energy_eV_per_atom": -0.396, "energy_above_hull_meV_per_atom": 24, "cohesive_energy_eV_per_atom": 5.67, "band_gap_eV": 0.0, "states_at_fermi_level_per_eV_per_atom": 0.57, "unenhanced_sommerfeld_coefficient_mJ_per_K2_per_mol_of_atoms": 1.34, "density_g_per_cm3": 9.4, "volume_Å3_per_atom": 16.82, "magnetic_order": "none", "formation_energy_with_spin_orbit_eV_per_atom": -0.398, "band_gap_with_spin_orbit_eV": 0.0, "states_at_fermi_level_with_spin_orbit_per_eV_per_atom": 0.58, "dimensions_of_bonding": 3, "is_polar": false, "nearest_neighbours_Å": {"Ga–Ga": 2.55, "Ta–Ta": 2.55, "Ta–Ga": 2.71, "Nb–Ga": 2.73}, "neighbours": {"Ta": "2 Ta at 2.55 Å, 4 Ga at 2.71 Å and 8 Nb at 3.23 Å", "Nb": "6 Ga (3 at 2.73, 1 at 2.74 and 2 at 2.95 Å), 7 Nb at 2.93 to 3.41 Å and 2 Ta at 3.23 Å", "Ga1": "2 Ga at 2.55 Å and 8 Nb at 2.73 Å", "Ga2": "2 Ta at 2.71 Å and 8 Nb (2 at 2.73, 2 at 2.74 and 4 at 2.95 Å)"}, "lowest_mixture_of_other_formulas": [{"formula": "Nb3Ga2", "space_group": "P4/mbm", "share_of_atoms": 0.625, "formation_energy_eV_per_atom": -0.449, "structure_is_from": "the Materials Project"}, {"formula": "TaNb2Ga2", "space_group": "P4/mbm", "share_of_atoms": 0.312, "formation_energy_eV_per_atom": -0.445, "structure_is_from": "OQMD"}, {"formula": "Ta", "space_group": "P-42_1m", "share_of_atoms": 0.062, "formation_energy_eV_per_atom": -0.01, "lies_below_the_elements_reference": true, "structure_is_from": "the Materials Project"}], "energy_above_that_mixture_meV_per_atom": 24}, "notes_on_the_results": {"notes": ["The relaxed crystal is itself among the listed phases, one from Alexandria.", "No lower state came from starting with parallel or opposed spins."]}, "run_times": {"relaxation_and_ground_state": ["The learned potential PET-MAD, first guess at the structure, which DFT may not use (16 atoms): 13 s on 4 vCPUs (Intel Xeon).", "r²SCAN single point, 9 runs: from 14 s (16 atoms, 45 k-points, spin-polarised) to 90 s (32 atoms, 80 k-points, spin-polarised, light settings) on 4 vCPUs, summing to 4.3 min.", "r²SCAN single point, 2 runs (spin-polarised, light settings): 16 s (16 atoms, 160 k-points) and 22 s (32 atoms, 80 k-points) on 16 vCPUs.", "r²SCAN relaxation (16 atoms, 160 k-points, 5 steps): 13 s on 16 vCPUs (Intel Xeon).", "r²SCAN single point with band energies (16 atoms, 160 k-points, bands at 129 k-points): 77 s on 4 vCPUs (Intel Xeon Platinum 8375C).", "r²SCAN single point with density of states (16 atoms, 81 k-points, 648-point k-mesh for the density of states): 27 s on 4 vCPUs (Intel Xeon 6975P-C).", "r²SCAN+SOC single point with density of states (16 atoms, 81 k-points, 648-point k-mesh for the density of states): 65 s on 4 vCPUs (Intel Xeon 6975P-C).", "Together these used 43 vCPU-minutes."]}}